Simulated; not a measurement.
{"formula": "YMg", "space_group": "Pm-3m", "property": "relaxed structure and formation energy", "method": {"name": "r²SCAN", "program": "dft", "known_error": "On alloys and other crystals with few anions or none in our tests, it missed measured formation enthalpies by 0.05 eV per atom and volumes by 1.5% on average."}, "notes": ["A learned potential took the relaxation's first steps, and DFT finished it. No distortion of lower symmetry was looked for, except any that an order of spins or orbitals brings, so the crystal may be unstable against one.", "The hull is built from a list of measured and predicted phases of these elements, in the same method. Most of those were relaxed by a learned potential and then loosely by DFT, which in a few left the potential's cell as it was.", "In our tests the cohesive energies of 22 transition metals missed by 0.4 eV per atom on average, and a compound carries its elements' errors in proportion.", "The states at the Fermi level are averaged over about 0.1 eV.", "The formation energy is relative to hcp Y (ferromagnetic in r²SCAN, unlike the real metal; the moments lower it by about 40 meV per atom) and hcp Mg."], "structure": {"cell": {"a": 3.815}, "sites": [["Y", "1a", 0, 0, 0], ["Mg", "1b", 0.5, 0.5, 0.5]], "relaxed_in": "r²SCAN", "before_relaxation": {"source": "a measured one from the Crystallography Open Database", "space_group": "Pm-3m", "cell": {"a": 3.797}, "sites": [["Y", "1a", 0, 0, 0], ["Mg", "1b", 0.5, 0.5, 0.5]]}}, "values": {"formation_energy_eV_per_atom": -0.112, "energy_above_hull_meV_per_atom": 0, "cohesive_energy_eV_per_atom": 3.03, "band_gap_eV": 0.0, "states_at_fermi_level_per_eV_per_atom": 1.2, "unenhanced_sommerfeld_coefficient_mJ_per_K2_per_mol_of_atoms": 2.82, "density_g_per_cm3": 3.39, "volume_Å3_per_atom": 27.76, "magnetic_order": "none", "dimensions_of_bonding": 3, "is_polar": false, "nearest_neighbours_Å": {"Y–Mg": 3.3}, "neighbours": {"Y": "8 Mg at 3.30 Å and 6 Y at 3.82 Å", "Mg": "8 Y at 3.30 Å [cube]"}, "shortest_distances_of_other_pairs_Å": {"Mg–Mg": 3.82}, "lowest_mixture_of_other_formulas": [{"formula": "YMg2", "space_group": "P6_3/mmc", "share_of_atoms": 0.5, "formation_energy_eV_per_atom": -0.108, "structure_is_from": "the Materials Project"}, {"formula": "Y2Mg", "space_group": "Cmcm", "share_of_atoms": 0.5, "formation_energy_eV_per_atom": -0.066, "structure_is_from": "the Materials Project"}], "energy_above_that_mixture_meV_per_atom": -25}, "measured": ["Measured at an unlisted temperature: a = 3.797 Å (Zanicchi et al., Journal of the Less-Common Metals 142, L31, 1988; COD 1539461). The relaxed volume is 1.4% larger.", "The measured enthalpy of formation is −0.131 eV per atom, by calorimetry, taken here to be of the form with space group Pm-3m (quoted by Mezbahul-Islam et al., Journal of Materials, 2014).", "A measured enthalpy of formation is usually for about 298 K, and from the elements in their standard states. It includes zero-point motion and the heat that the compound and its elements take up from 0 K, which a calculated formation energy leaves out.", "Measured: formation enthalpy -25.2 kJ/mol (powder).", "Measured: volume 27.20 Å³/atom (diffraction).", "Measured: volume 27.37 Å³/atom (diffraction).", "Measured: volume 27.65 Å³/atom (diffraction)."], "notes_on_the_results": {"notes": ["Another structure of this formula, one from the Materials Project in space group Pmma, is level with the crystal, and has nearly the same volume.", "The relaxed crystal is itself among the listed phases, one from the Materials Project, and the Materials Project or the COD lists a sample in its space group.", "No lower state came from starting with parallel or opposed spins."]}, "run_times": {"relaxation_and_ground_state": ["r²SCAN single point, 9 runs: from 1 s (2 atoms, 11×11×11 k-mesh, light settings) to 14 s (2 atoms, 11×11×11 k-mesh, spin-polarised, light settings) on 4 vCPUs, summing to 63 s.", "r²SCAN relaxation, 2 runs (2 atoms): 2 s (13×13×13 k-mesh, 2 steps) and 8 s (4,000 k-points, 3 steps) on 4 vCPUs.", "r²SCAN single point with band energies (2 atoms, 864 k-points, bands at 140 k-points): 1 s on 4 vCPUs (AMD EPYC 9R45).", "Together these used 4.9 vCPU-minutes."]}}